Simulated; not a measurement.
{"formula": "CaSeO3", "space_group": "P2_1/m", "property": "band gap", "method": {"name": "HSE06, without phonons or spin–orbit coupling, but for the values that name the coupling", "program": "dft", "known_error": "In our tests on crystals other than halides to which it gave 4 to 6 eV, HSE06 missed 14 measured band gaps by 0.4 eV on average, nearly always too narrow, and 28 edges of absorption by as much, either way."}, "notes": ["HSE06's band edges were sought on its k-mesh, at points where the ground state's bands lie at or near their edges, and where its own levels pointed to a narrower gap. So a place that symmetry doesn't fix is usually taken from those bands, and is only rough.", "Coordinates of k are in the reciprocal axes of the conventional cell."], "caution": "The crystal's structure or ground state is in some doubt; see the notes after the results.", "structure": {"cell": {"a": 4.283, "b": 5.368, "c": 6.437, "beta": 111.17}, "sites": [["Ca", "2e", 0.1584, 0.25, 0.3118], ["Se", "2e", 0.4135, 0.25, 0.8482], ["O", "2e", 0.0588, 0.25, 0.9069], ["O", "4f", 0.3422, 0.0066, 0.6656]], "relaxed_in": "r²SCAN", "starting_structure": "a calculated one from the Alexandria database"}, "values": {"band_gap_eV": 4.81, "gap_type": "direct", "valence_top_at": "near k = (0.5, 0.23, 0)", "conduction_bottom_at": "near k = (0.5, 0.23, 0)", "least_direct_gap_eV": 4.81, "band_gap_with_spin_orbit_eV": 4.81}, "ground_state": {"method": "r²SCAN", "program": "dft", "energy_above_hull_meV_per_atom": 47, "band_gap_eV": 3.91, "magnetic_order": "none"}, "notes_on_the_results": {"notes": ["The valence bands are as high at the zone-boundary point k = (0.5, 0, −0.5), to within 0.01 eV.", "Spin–orbit coupling doesn't change the gap in r²SCAN on this structure, and so is taken not to change HSE06's.", "The remaining notes are on the crystal's structure and ground state.", "The crystal lies 47 meV per atom above another structure of this formula, one from the Materials Project in space group P2_1/c."]}, "run_times": {"this_property": ["HSE06 single point with band energies (10 atoms, 40 k-points, bands at 6 k-points): 11 s on 16 vCPUs (AMD EPYC).", "r²SCAN+SOC single point with band energies (10 atoms, 72 k-points, with a search for the band edges over many further k-points): 11 s on 16 vCPUs (AMD EPYC).", "Together these used 5.9 vCPU-minutes.", "Of these, the runs added for a study of the band edges with spin–orbit coupling (methods run: r²SCAN+SOC) used 2.9 vCPU-minutes.", "A calculation may also rest on runs that weren't added for it."]}}